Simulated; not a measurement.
{"formula": "MgTiNb", "space_group": "Cmme", "property": "altermagnetism and spin splitting", "method": {"name": "r²SCAN", "program": "dft", "known_error": "Its classing of a given order agreed with a second analysis for all 137 antiferromagnets in our tests, so it is as sure as the calculated order and structure."}, "notes": ["In the calculated order, spins are opposed in half of the Ti–Ti pairs at 2.90 Å and in all at 3.36 Å. The real crystal's pattern can be another.", "The remaining notes are on the crystal's structure and ground state.", "r²SCAN can give a metal moments that are too large, or that the real one lacks, and can choose the wrong order."], "caution": "The crystal's structure or ground state is in some doubt; see the notes after the results.", "structure": {"cell": {"a": 3.36, "b": 4.718, "c": 14.344}, "sites": [["Mg", "4g", 0, 0.25, 0.0919], ["Ti", "4g", 0, 0.25, 0.734], ["Nb", "4g", 0, 0.25, 0.4199]], "relaxed_in": "r²SCAN", "starting_structure": "a calculated one from the Alexandria database"}, "values": {"is_altermagnet": false, "largest_spin_moment_within_a_sphere_μB": 0.72}, "ground_state": {"method": "r²SCAN", "program": "dft", "energy_above_hull_meV_per_atom": 46, "magnetic_order": "antiferromagnetic"}, "notes_on_the_results": {"notes": ["It isn't an altermagnet, since a translation takes one spin's atoms to the other's, which makes the two spins' bands the same at every k-point. None of the orders that were searched is one.", "The remaining notes are on the crystal's structure and ground state.", "In its magnetic order, a distortion shifts atoms by up to 0.02 Å, which is averaged out in the structure that is given."]}}